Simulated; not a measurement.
{"material": "amorphous Si₈₃Zn₁₇ oxide", "family": "silicate glasses and oxynitrides", "design": {"base": "Si", "second": "Zn", "second_percent": 17, "third": null, "third_percent": 0, "fourth": null, "fourth_percent": 0, "nitrogen": 0}, "nominal_atomic_percent": {"O": 64.66, "Si": 29.33, "Zn": 6.01}, "method": "One cell of this glass, which learned potentials quenched from the melt and DFT then relaxed. One cell's values scatter about the glass's. Springs kept the hot anions from pairing. So fast a quench leaves more disorder than a real glass has, and the composition may really crystallise or unmix. VASP then calculated the cells in r²SCAN+rVV10 at one k-point, without spin. A learned potential proposes how the ions follow a strain or a field, and directions in which it slides are pinned. That can leave one cell's modulus a fifth too high. The moduli are Voigt's averages, an upper bound. Neighbours are counted within 1.32 times the cation's usual distance to its three nearest anions, and their means are over the cations. The mean bond length averages each kind of bond's median. The formation energy is from the elements' crystals and molecules, with no correction. The electrons' responses are plain r²SCAN's. The spectrum is of independent electrons on a finer mesh, with the empty bands raised by HSE06's shift. Tauc's line is fitted where α is 30,000 to 200,000 per cm, and no gap is given where it ends well below the cells' lowest transitions. The index is at 633 nm, from ε∞ in a finite field, with that spectrum's dispersion.", "check_against_measurements": {"summary": "Against measurements on dense films and bulk glasses of oxides and oxynitrides, this method's mean error, and its root-mean-square error in a change, were: density 1% low and 5% (45 cases); Young's modulus 18% low and 21% (29 cases); index 1% high and 3% (34 cases); dielectric constant κ 3% low and 37% (76 cases); Tauc gap 13% low and 23% (31 cases, and 1 with no value). Over amorphous materials of all sorts, they were 1% high and 2% for 50 bond lengths, and 1% high and 13% for 53 coordination numbers. No formation energy or thermal conductivity was compared.", "properties": {"density": {"bar": "met", "least_change_taken_as_resolved": "12%"}, "Young's modulus": {"bar": "missed, with an error in a change of 21% (23% among films), against a bar of 11% and 64% for predicting no change", "least_change_taken_as_resolved": "26%"}, "refractive index": {"bar": "missed, with an error in a change of 4.1% among films, against a bar of 3.5% and 19% for predicting no change", "least_change_taken_as_resolved": "7%"}, "dielectric constant κ": {"bar": "missed, with an error in a change of 37% (45% among films), against a bar of 15% and 90% for predicting no change", "least_change_taken_as_resolved": "57%"}, "Tauc gap": {"bar": "missed, with an error in a change of 23%, against a bar of 9% and 39% for predicting no change", "least_change_taken_as_resolved": "26%"}, "mean bond length": {"bar": "missed, with an error in a change of 2.7% among films, against a bar of 2% and 22% for predicting no change", "least_change_taken_as_resolved": "4%"}, "mean coordination number": {"bar": "missed, with an error in a change of 13% (15% among films), against a bar of 10% and 69% for predicting no change", "least_change_taken_as_resolved": "17%"}}}, "atoms_in_the_cell": {"O": 64, "Si": 29, "Zn": 6}, "density_g_per_cm3": 2.627, "youngs_modulus_gpa": 74.514, "mean_coordination": 3.971, "mean_bond_length_angstrom": 1.674, "formation_energy_ev_per_atom": -2.778, "bulk_modulus_gpa": 40.599, "shear_modulus_gpa": 31.201, "failures": [], "structure_from_the_learned_potential": {"cubic_cell_side_angstrom": 11.263, "positions_angstrom": {"O": [[10.376, 4.368, 2.468], [5.231, 2.749, 11.088], [8.297, 7.799, 1.398], [8.523, 9.026, 3.676], [4.709, 9.319, 9.812], [10.782, 2.038, 3.556], [1.947, 0.403, 1.003], [3.535, 4.718, 0.526], [10.4, 5.656, 9.245], [1.29, 0.057, 7.619], [3.635, 7.181, 10.813], [9.624, 11.253, 4.719], [0.317, 1.346, 10.232], [7.836, 4.916, 9.028], [5.622, 9.243, 7.047], [9.059, 0.659, 10.128], [6.633, 7.164, 3.341], [3.452, 9.371, 0.97], [3.466, 9.302, 5.649], [7.12, 1.171, 0.954], [4.954, 6.449, 8.258], [3.855, 10.985, 7.612], [6.374, 0.627, 9.922], [7.692, 10.077, 5.864], [5.471, 4.846, 2.891], [1.271, 10.675, 5.033], [5.188, 0.147, 5.374], [10.385, 4.768, 5.085], [2.095, 6.721, 1.582], [2.506, 1.646, 5.789], [7.832, 7.495, 10.115], [11.21, 1.523, 6.14], [3.726, 3.062, 3.979], [1.843, 8.431, 3.677], [9.712, 3.176, 9.919], [7.787, 10.275, 8.453], [8.364, 2.587, 2.762], [4.585, 0.389, 0.705], [7.424, 0.149, 3.429], [7.826, 7.845, 7.474], [9.397, 6.589, 3.45], [8.979, 2.542, 5.444], [0.893, 6.019, 3.691], [1.424, 5.703, 10.568], [10.16, 2.099, 0.975], [6.171, 3.373, 4.94], [5.851, 8.18, 0.607], [3.98, 4.194, 9.285], [2.286, 8.993, 8.385], [5.574, 5.909, 5.308], [10.88, 8.624, 8.433], [1.108, 3.95, 8.607], [5.739, 4.215, 7.349], [5.752, 2.12, 2.788], [7.925, 4.967, 6.001], [3.233, 4.881, 6.825], [1.072, 8.328, 6.168], [2.533, 0.013, 9.864], [2.612, 2.494, 10.769], [7.763, 9.895, 11.095], [3.413, 10.991, 3.059], [1.321, 6.587, 8.114], [9.761, 3.829, 7.487], [3.761, 6.688, 3.593]], "Si": [[0.789, 5.427, 9.112], [0.965, 8.129, 7.778], [9.932, 2.811, 2.391], [8.185, 7.603, 2.989], [4.412, 8.585, 11.191], [7.266, 9.333, 7.226], [9.232, 4.062, 5.957], [1.356, 0.605, 6.099], [2.686, 6.076, 0.236], [7.729, 10.995, 9.906], [1.825, 1.098, 10.822], [4.384, 4.949, 7.925], [2.18, 6.936, 3.161], [5.763, 1.232, 0.035], [7.208, 1.467, 2.527], [7.404, 8.341, 0.156], [10.604, 5.507, 3.632], [5.248, 3.409, 3.603], [10.072, 1.787, 10.657], [3.855, 3.521, 10.735], [2.537, 10.628, 8.431], [1.946, 9.182, 5.094], [6.346, 4.626, 5.928], [3.348, 10.915, 1.498], [4.584, 10.318, 6.311], [5.336, 6.245, 3.73], [10.086, 1.498, 4.905], [8.255, 10.423, 4.412], [9.309, 4.446, 9.005]], "Zn": [[6.87, 6.496, 8.674], [9.292, 7.847, 8.911], [3.025, 3.48, 5.712], [3.901, 1.029, 4.269], [0.176, 2.696, 7.723], [4.274, 8.186, 8.401]]}}, "structure_relaxed_by_dft": {"cubic_cell_side_angstrom": 11.213, "positions_angstrom": {"O": [[10.389, 4.319, 2.468], [5.193, 2.759, 10.997], [8.261, 7.737, 1.384], [8.551, 8.97, 3.643], [4.687, 9.308, 9.755], [10.774, 2.003, 3.58], [1.88, 0.403, 0.968], [3.528, 4.739, 0.528], [10.324, 5.641, 9.145], [1.313, 0.136, 7.615], [3.557, 7.181, 10.731], [9.618, 11.165, 4.716], [0.306, 1.387, 10.069], [7.763, 4.858, 9.006], [5.604, 9.19, 7.004], [9.018, 0.643, 10.076], [6.613, 7.175, 3.344], [3.413, 9.347, 0.954], [3.462, 9.254, 5.611], [7.086, 1.175, 0.921], [4.927, 6.438, 8.215], [3.87, 10.968, 7.534], [6.327, 0.622, 9.851], [7.657, 10.007, 5.816], [5.485, 4.848, 2.869], [1.28, 10.654, 5.026], [5.196, 0.143, 5.289], [10.351, 4.695, 5.102], [2.055, 6.698, 1.583], [2.52, 1.673, 5.746], [7.787, 7.45, 10.059], [11.159, 1.523, 6.153], [3.701, 3.092, 3.933], [1.821, 8.408, 3.649], [9.645, 3.195, 9.987], [7.76, 10.211, 8.405], [8.363, 2.568, 2.721], [4.535, 0.42, 0.696], [7.426, 0.133, 3.384], [7.811, 7.772, 7.426], [9.356, 6.511, 3.45], [8.908, 2.482, 5.421], [0.907, 5.979, 3.728], [1.374, 5.655, 10.518], [10.212, 1.998, 1.004], [6.153, 3.352, 4.912], [5.796, 8.119, 0.596], [3.894, 4.209, 9.22], [2.289, 8.996, 8.338], [5.582, 5.886, 5.296], [10.829, 8.614, 8.421], [1.077, 3.936, 8.488], [5.672, 4.177, 7.321], [5.741, 2.117, 2.765], [7.911, 4.905, 6.04], [3.2, 4.945, 6.738], [1.062, 8.314, 6.145], [2.582, 0.082, 9.807], [2.554, 2.543, 10.745], [7.699, 9.843, 11.053], [3.352, 10.973, 3.043], [1.333, 6.587, 8.094], [9.705, 3.683, 7.52], [3.751, 6.67, 3.587]], "Si": [[0.774, 5.394, 9.037], [0.963, 8.121, 7.754], [9.945, 2.764, 2.398], [8.174, 7.549, 2.979], [4.369, 8.557, 11.124], [7.253, 9.26, 7.178], [9.208, 3.977, 5.987], [1.359, 0.65, 6.072], [2.632, 6.066, 0.226], [7.677, 10.931, 9.853], [1.812, 1.13, 10.751], [4.329, 4.952, 7.863], [2.168, 6.904, 3.162], [5.721, 1.244, 0.011], [7.194, 1.459, 2.5], [7.355, 8.282, 0.155], [10.576, 5.445, 3.656], [5.234, 3.411, 3.573], [10.009, 1.771, 10.638], [3.819, 3.548, 10.677], [2.572, 10.621, 8.386], [1.935, 9.157, 5.064], [6.331, 4.588, 5.921], [3.296, 10.887, 1.481], [4.594, 10.274, 6.24], [5.329, 6.238, 3.723], [10.054, 1.465, 4.92], [8.25, 10.358, 4.378], [9.243, 4.4, 8.977]], "Zn": [[6.822, 6.443, 8.647], [9.273, 7.742, 8.861], [2.948, 3.521, 5.66], [3.878, 1.063, 4.24], [0.161, 2.428, 8.02], [4.256, 8.175, 8.326]]}}, "run_times": ["melt and quench on the learned potential PET-MAD-S 1.6, 6 runs (99 atoms): 3,262 to 10,519 s each on 4 vCPUs (AMD EPYC, Intel Xeon).", "r²SCAN+rVV10 relaxation in VASP, 6 runs (99 atoms): 401 to 2,779 s each on 16 vCPUs (AMD EPYC, Intel Xeon).", "r²SCAN response to a field in VASP, 4 runs (99 atoms): 768 to 1,170 s each on 16 vCPUs (Intel Xeon).", "r²SCAN response to a field in VASP (again, by damped steps, as the Born charges had missed their sum rule), 2 runs (99 atoms): 854 to 1,179 s each on 16 vCPUs (AMD EPYC).", "r²SCAN+rVV10 force constants in VASP, 4 runs (99 atoms): 790 to 1,232 s each on 16 vCPUs (AMD EPYC, Intel Xeon).", "r²SCAN+rVV10 elastic constants in VASP, 6 runs (99 atoms): 1,498 to 4,752 s each on 16 vCPUs (AMD EPYC, Intel Xeon).", "HSE06 levels in VASP, 4 runs (99 atoms): 138 to 166 s each on 16 vCPUs (AMD EPYC, Intel Xeon).", "r²SCAN optical spectrum in VASP, 4 runs (99 atoms): 443 to 949 s each on 16 vCPUs (AMD EPYC, Intel Xeon)."]}